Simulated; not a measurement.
{"formula": "CoSbTe", "space_group": "Pmn2_1", "property": "relaxed structure and formation energy", "method": {"name": "r²SCAN", "program": "dft", "known_error": "On compounds other than oxides and halides in our tests, it missed measured formation enthalpies by 0.06 eV per atom and volumes by 1.6% on average. Its competing phases and elements may have used any of our builds. Put on one zero, their energies agreed within 0.13 meV per atom in nine of ten, but about one magnetic run in fifty ended in another state."}, "notes": ["A learned potential took the relaxation's first steps, and DFT finished it. No distortion of lower symmetry was looked for, except any that an order of spins or orbitals brings, so the crystal may be unstable against one.", "The values with spin–orbit coupling rest on a further run, with no atom moved. All the others leave it out.", "The hull is built from a list of measured and predicted phases of these elements, in the same method. Most of those were relaxed by a learned potential and then loosely by DFT, which in a few left the potential's cell as it was.", "In our tests the cohesive energies of 22 transition metals missed by 0.4 eV per atom on average, and a compound carries its elements' errors in proportion.", "The states at the Fermi level are averaged over about 0.1 eV."], "caution": "Some of these results are doubtful; see the notes after them.", "structure": {"cell": {"a": 3.851, "b": 5.244, "c": 6.217}, "sites": [["Co", "2a", 0, 0.2482, 0], ["Sb", "2a", 0, 0.4768, 0.359], ["Te", "2a", 0, 0.0329, 0.6346]], "relaxed_in": "r²SCAN", "before_relaxation": {"source": "a calculated one from the Alexandria database", "space_group": "Pmn2_1", "cell": {"a": 3.853, "b": 5.287, "c": 6.245}, "sites": [["Co", "2a", 0, 0.2473, 0], ["Sb", "2a", 0, 0.4777, 0.3571], ["Te", "2a", 0, 0.032, 0.6361]]}}, "values": {"formation_energy_eV_per_atom": -0.179, "energy_above_hull_meV_per_atom": 0, "cohesive_energy_eV_per_atom": 3.36, "band_gap_eV": 0.0, "states_at_fermi_level_per_eV_per_atom": 0.22, "unenhanced_sommerfeld_coefficient_mJ_per_K2_per_mol_of_atoms": 0.53, "density_g_per_cm3": 8.16, "volume_Å3_per_atom": 20.92, "magnetic_order": "none", "formation_energy_with_spin_orbit_eV_per_atom": -0.173, "band_gap_with_spin_orbit_eV": 0.0, "states_at_fermi_level_with_spin_orbit_per_eV_per_atom": 0.22, "dimensions_of_bonding": 3, "is_polar": true, "nearest_neighbours_Å": {"Co–Sb": 2.53, "Co–Te": 2.54}, "neighbours": {"Co": "3 Sb (1 at 2.53 and 2 at 2.56 Å) and 3 Te (1 at 2.54 and 2 at 2.57 Å)", "Sb": "3 Co (1 at 2.53 and 2 at 2.56 Å) and 1 Te at 2.89 Å [1 more Te at 3.38 Å]", "Te": "3 Co (1 at 2.54 and 2 at 2.57 Å) and 1 Sb at 2.89 Å [TeCo₃Sb tetrahedron, angles 97 to 123°]"}, "shortest_distances_of_other_pairs_Å": {"Sb–Sb": 3.66, "Co–Co": 3.85}, "lowest_mixture_of_other_formulas": [{"formula": "Co4Sb3Te5", "space_group": "Pm", "share_of_atoms": 0.8, "formation_energy_eV_per_atom": -0.167, "structure_is_from": "our own calculations"}, {"formula": "CoSb3", "space_group": "Im-3", "share_of_atoms": 0.178, "formation_energy_eV_per_atom": -0.142, "structure_is_from": "the Materials Project"}, {"formula": "Co", "share_of_atoms": 0.022}], "energy_above_that_mixture_meV_per_atom": -21}, "measured": ["Measured on CoSbTe (marcasite type, Pnnm): density 8.11 g/cm³ (298 K, X-ray density)."], "notes_on_the_results": {"notes": ["Through its 3 Te, Co shares corners with 6 Co (Co–Te–Co 97 to 123°). That count leaves out Sb.", "The formation energy is relative to ferromagnetic fcc Co (lower in r²SCAN than its usual form), rhombohedral Sb and trigonal Te.", "Another structure of this formula, one built by analogy with a form of FeSbTe, in space group P2_1/c, is level with the crystal, and has nearly the same volume.", "The relaxed crystal is itself among the listed phases, one built by analogy with a form of CoSbS.", "No lower state came from starting with parallel or opposed spins. The first, coarse run had moments, which died in the relaxation.", "It has no gap, as the valence and conduction bands overlap, by at least 0.67 eV.", "With spin–orbit coupling it has no gap, as the valence and conduction bands overlap by at least 0.69 eV. Without it there is none, as they overlap by at least 0.67 eV. The two overlaps come from different k-points, so a change in them needn't all be the coupling's."]}, "run_times": {"relaxation_and_ground_state": ["The learned potential PET-OMat, first guess at the structure, which DFT may not use (6 atoms): 7 s on 4 vCPUs (Intel Xeon).", "r²SCAN single point, 11 runs: from 11 s (6 atoms, 240 k-points, light settings) to 49 s (12 atoms, 126 k-points, spin-polarised, light settings) on 4 vCPUs (AMD EPYC), summing to 5.1 min.", "r²SCAN single point (12 atoms, 147 k-points, spin-polarised, light settings): 14 s on 16 vCPUs (AMD EPYC).", "r²SCAN relaxation, 5 runs: from 17 s (6 atoms, 700 k-points, 6 steps) to 77 s (12 atoms, 189 k-points, spin-polarised, 8 steps) on 16 vCPUs (AMD EPYC), summing to 3.1 min.", "r²SCAN single point with band energies, 2 runs (6 atoms, 360 k-points): 18 s (bands at 310 k-points) and 22 s (bands at 932 k-points) on 16 vCPUs (AMD EPYC).", "r²SCAN single point with band energies, 2 runs (6 atoms, 360 k-points): 13 s (bands at 7 k-points) and 14 s (bands at 18 k-points) on 4 vCPUs (AMD EPYC).", "r²SCAN single point with density of states (6 atoms, 192 k-points, 1,536-point k-mesh for the density of states): 21 s on 4 vCPUs (AMD EPYC).", "r²SCAN+SOC single point with density of states (6 atoms, 192 k-points, 1,536-point k-mesh for the density of states): 30 s on 16 vCPUs (AMD EPYC).", "r²SCAN+SOC single point with band energies (6 atoms, 192 k-points, bands at 15 k-points): 11 s on 16 vCPUs (AMD EPYC).", "Together these used 99 vCPU-minutes."]}}